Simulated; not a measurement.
{"formula": "Ta2W2O11", "space_group": "R-3m", "property": "core-level shift in X-ray photoemission", "of": {"line": "W 4f", "reference": "tungsten, in space group 229"}, "method": {"name": "r²SCAN without spin–orbit coupling, with a core electron taken out of one atom in a supercell of 60 atoms, and the valence electrons relaxed (ΔSCF). Our own script subtracts the reference crystal's result", "program": "VASP 6.6.1, with our DFT code and pydefect 0.10.1 for a charged supercell's images", "known_error": "In our tests on 16 lines of oxides with a gap, 11 shifts were 0.4 to 1.5 eV above the measured ones, by 1.1 on average, and the others, which were Ti's and those of the narrow-gap Bi₂O₂Se, were up to 0.8 below them."}, "notes": ["The hole leaves the supercell charged. The screening part includes a correction of +0.53 eV for its periodic images, with the electrons' permittivity of 3.7 to 4.2 that our DFT code gives in r²SCAN.", "Counted from the valence band's top, as the known error's measurements of such crystals are too, a shift tells as much of that top as of the atom's charge. Counted from the Fermi level, as most spectra are, the line would lie higher by up to that top's real distance from the conduction band. The top is r²SCAN's, whose error differs between kinds of state, so a small shift between two crystals with unlike tops may be the functional's.", "A positive shift is a higher binding energy than the reference's. The initial-state part is from the level's depth in the ground state, and the screening part is positive where the hole is screened less well than in the reference. Satellites, vibrations and surfaces are left out.", "The level's depth is from the crystal's own cell, and the screening part from two runs of the supercell with the same settings, with the hole and without. There the hole's atom is a species of its own, and the others may have softer PAW files.", "The reference was calculated at its measured structure.", "The remaining notes are on the crystal's structure and ground state.", "In a wide-gap oxide of Ti, V, Nb, Ta, Mo or W, the gap in r²SCAN+rVV10 is typically 0 to 15% below the measured edge of absorption, by our tests.", "With spin–orbit coupling a gap in r²SCAN+rVV10 is usually too narrow, so it needn't be nearer the real one than the gap without."], "structure": {"cell": {"a": 5.644, "c": 24.981}, "sites": [["Ta", "6c", 0, 0, 0.1271], ["W", "6c", 0, 0, 0.3843], ["O", "6c", 0, 0, 0.3153], ["O", "9d", 0.5, 0, 0.5], ["O", "18h", 0.1611, 0.8389, 0.0754]], "relaxed_in": "r²SCAN+rVV10", "starting_structure": "a calculated one from the Open Quantum Materials Database"}, "values": {"binding_energy_from_the_valence_band_top_eV": 32.44, "binding_energy_shift_eV": 1.04, "initial_state_part_eV": -0.9, "screening_part_eV": 1.94, "counted_from": "the valence band's top", "reference_counted_from": "the Fermi level"}, "ground_state": {"method": "r²SCAN+rVV10", "program": "our DFT code", "energy_above_hull_meV_per_atom": 58, "magnetic_order": "none"}, "run_times": {"this_property": ["Our DFT code, r²SCAN DFPT permittivity and Born charges with their ground state (15 atoms, 49 k-points, further k-points of its own for the field's response): 13 s on 16 vCPUs (AMD EPYC).", "pydefect, image-charge correction: 2 s on 4 vCPUs (AMD EPYC).", "Its runs, timed or not, include those on its reference."]}}